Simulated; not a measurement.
{"formula": "Ba2Au17", "space_group": "R-3m", "property": "electric field gradients and quadrupole couplings", "method": {"name": "r²SCAN", "program": "dft", "known_error": "These runs use's own PAW data, which differ from the ground state's."}, "notes": ["The gradients are for atoms at rest. Vzz is the tensor's principal value of largest size. A coupling is the size of eQVzz/h, for the isotope's tabulated quadrupole moment Q (Stone, IAEA, INDC(NDS)-0833, 2021). A site's number counts its element's sites in the structure's order.", "Spin–orbit coupling is left out, which can move the gradients at and beside Au. In our tests it moved some heavy elements' by next to nothing, and Bi's in Bi₂Se₃ by over half."], "caution": "Some of these results are doubtful; see the notes after them.", "structure": {"cell": {"a": 9.767, "c": 14.08}, "sites": [["Ba", "6c", 0, 0, 0.3401], ["Au", "6c", 0, 0, 0.1], ["Au", "9d", 0.5, 0, 0.5], ["Au", "18f", 0.3032, 0, 0], ["Au", "18h", 0.166, 0.834, 0.4886]], "relaxed_in": "r²SCAN", "starting_structure": "a calculated one from the Alexandria database"}, "values": {"sites": {"Ba": {"Vzz_1e21_V_per_m2": 4.21, "asymmetry": 0.0, "isotope": "137Ba", "quadrupole_coupling_size_MHz": 24.0, "highest_NQR_line_MHz": 12.0}, "Au1": {"Vzz_1e21_V_per_m2": 8.04, "asymmetry": 0.0, "Vzz_axis": "along c (towards a neighbouring Au)", "isotope": "197Au", "quadrupole_coupling_size_MHz": 106, "highest_NQR_line_MHz": 53.2}, "Au2": {"Vzz_1e21_V_per_m2": 15.1, "asymmetry": 0.48, "Vzz_axis": "at 71° to its shortest bond (to Au)", "isotope": "197Au", "quadrupole_coupling_size_MHz": 199, "highest_NQR_line_MHz": 103}, "Au3": {"Vzz_1e21_V_per_m2": -20.2, "asymmetry": 0.13, "Vzz_axis": "at 24° to its shortest bond (to Au)", "isotope": "197Au", "quadrupole_coupling_size_MHz": 267, "highest_NQR_line_MHz": 134}, "Au4": {"Vzz_1e21_V_per_m2": -20.7, "asymmetry": 0.67, "Vzz_axis": "at right angles to c", "isotope": "197Au", "quadrupole_coupling_size_MHz": 274, "highest_NQR_line_MHz": 147}}}, "ground_state": {"method": "r²SCAN", "program": "dft", "energy_above_hull_meV_per_atom": 0, "magnetic_order": "none"}, "notes_on_the_results": {"notes": ["By Löwdin's projections in the DFT code, Au2's d orbitals hold 9.72 electrons, and dxy + dx²−y² − (dxz + dyz)/2 − dz² is −0.02, with z along the axis of Vzz; Au3's d orbitals hold 9.77 electrons, and dxy + dx²−y² − (dxz + dyz)/2 − dz² is +0.03, with z along the axis of Vzz; Au4's d orbitals hold 9.74 electrons, and dxy + dx²−y² − (dxz + dyz)/2 − dz² is +0.03, with z along the axis of Vzz. These counts move charge from anions to cations, so they compare only between sites with like neighbours, and to about 0.03 electron. A positive imbalance makes Vzz more positive, but uneven p orbitals, which aren't counted, often outweigh it.", "The gradient at Au1, Au2, Au3 and Au4 is less sure than the known error says. Those of linear gold(I) were 11 to 38% too small, and those of square-planar gold(III) up to 1.9 mm/s off, most of all where the measured one is near zero.", "At Ba, a coarser mesh of k-points may change the gradient by up to a quarter, or by 0.04 × 10²¹ V/m² where it is small."]}, "run_times": {"this_property": ["r²SCAN single point with electric field gradients (19 atoms, 9×9×9 k-mesh): 42 s on 16 vCPUs (Intel Xeon).", "r²SCAN single point with electric field gradients on a coarser k-mesh as a check (19 atoms, 256 k-points): 68 s on 4 vCPUs (Intel Xeon).", "r²SCAN single point (19 atoms, 256 k-points): 34 s on 16 vCPUs (Intel Xeon).", "Together these used 25 vCPU-minutes."]}}